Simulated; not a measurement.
{"property": "core-level binding energies and their shifts (XPS)", "molecule": "Pt(acac)2", "molecule_name": "bis(acetylacetonato)platinum", "structure_from": "One conformer of a single free molecule, which r²SCAN+rVV10 in our DFT code relaxed from the learned potential OrbMol's. Some such vapours are largely dimers, and some of these compounds may never have been made.", "series": ["Core levels of compounds of Pt, as free molecules, changing the ligands", "Core levels of the compounds M(acac)2, as free molecules, changing the central atom M"], "definition": "A binding energy is the energy that takes one electron out of that atom's core shell, with the other electrons relaxed and the nuclei held, as in the main line of an X-ray photoelectron spectrum (XPS). It counts from the vacuum level. A shift is this line less the other, so that a positive one is a higher binding energy. Its initial-state part is the change in the depth of the shell's Kohn–Sham level without a hole, and its final-state part is the rest, which is negative where the hole is better screened. Satellites, multiplets and vibrations are left out.", "method": "Plane-wave PAW DFT in VASP 6.6.1, in r²SCAN, HSE06, RPBE and PBEsol, all on that one structure, with a cutoff of 450 eV, real-space projectors, Gaussian smearing of 0.05 eV and a cube 21 Å wide, with the Coulomb kernel cut off. The PAW files are Pt, C, O and H. Each energy is the difference of two self-consistent total energies, with and without the hole (ΔSCF). The hole is spherical and has no spin, and the rest of the core is frozen. The runs have no spin. The electron leaves the molecule. With a hole the bands' fillings are held, with few or no empty bands, so VASP's warnings of too few bands and of their order are expected. The energy is minimised until a step gains under 3 meV, or for at most 40 steps (twice, if those still gain over 30), in PBEsol from the ground state's orbitals, and then in each other functional from the last one's. That aims at the state which grows out of the ground state, though where the hole pulls an empty level down, electrons can drift into it. Charges are Bader's, from critic2, and count the hole's own. They're only a rough guide to a shift, since a hole makes its atom's basin swell, and the border between two atoms of one element moves easily.", "scale": "The calculation gives only differences, so each functional is made to match one measured line of each element, which no shift depends on: Pt 4f7/2 at 71.07 eV from the Fermi level in platinum (as given by NIST Technical Note 1289), with HSE06 made to match r²SCAN on Pt(MeCp)Me3 gas instead; C 1s at 290.84 eV in CH4 gas (as given by Wang and Chong, 2025); O 1s at 539.9 eV in H2O gas (as given by Ozaki et al., 2016). ", "known_errors": "Our lab check was on free molecules. r²SCAN missed 90 measured shifts between two gases or two atoms of one by 0.14 eV on average, or 7% of their mean size (HSE06 by 0.16 eV, RPBE by 0.21 eV and PBEsol by 0.17 eV), and by 0.8 at most, and had the right sign in 86 of the 86 of 0.2 eV or more. That met our own marks. It didn't cover all of this molecule's elements. A transition metal's own line in a compound is less sure: r²SCAN missed 6 measured shifts of Ti, Cr, Fe and Co between gases by 0.45 eV on average, or 18% (HSE06 by 0.30 eV). The scale of Pt is set in a metallic crystal, and carries over to other materials less well. On such scales r²SCAN's binding energies of gases were off from measurements by -0.1 to +0.1 eV for Sn, -1.2 to -0.3 eV for Ti, -1.1 to -0.3 eV for Cr, +0.3 to +0.4 eV for Fe and +0.2 to +0.9 eV for Co (at most 0.3%), and no other element was tested. A distance between such a line and another element's has that error too, and shifts between like compounds should be surer. On the molecules by which we chose the PAW files, r²SCAN's shifts differed on average from those of all-electron PySCF, whose whole core relaxes, by 0.03 eV for Pt (2%; 3 molecules; 0.05 eV in the final-state part alone), 0.05 eV for C (1%; 10 molecules; 0.03 eV in the final-state part alone) and 0.03 eV for O (2%; 8 molecules; 0.05 eV in the final-state part alone). A line also depends on its structure: bonds 0.02 Å shorter moved one molecule's Hf 4f by 0.22 eV.", "lines": [{"line": "Pt 4f7/2", "atom": "Pt1", "which_is": "Pt bonded to 4 O", "atoms_like_it_with_itself": 1, "bond_lengths_ang": {"O": [1.98, 1.98, 1.98, 1.98]}, "binding_energy_eV": {"r²SCAN": 78.32, "HSE06": 78.45, "RPBE": 78.0, "PBEsol": 78.05}, "shifts": [{"from": "free Pt(MeCp)Me3's Pt bonded to 8 C", "eV": {"r²SCAN": -0.68, "HSE06": -0.55, "RPBE": -0.72, "PBEsol": -0.66}, "initial-state_part_in_r²SCAN_eV": -0.65, "final-state_part_in_r²SCAN_eV": -0.03}], "in_r²SCAN": {"bader_charge_without_and_with_the_hole_e": [0.94, 1.14]}}, {"line": "C 1s", "atom": "C2", "which_is": "C bonded to 3 H and C", "atoms_like_it_with_itself": 4, "bond_lengths_ang": {"H": [1.09, 1.09, 1.09], "C": [1.5]}, "binding_energy_eV": {"r²SCAN": 290.6, "HSE06": 290.65, "RPBE": 290.51, "PBEsol": 290.6}, "shifts": [{"from": "free CH4's C bonded to 4 H", "eV": {"r²SCAN": -0.24, "HSE06": -0.19, "RPBE": -0.33, "PBEsol": -0.24}, "initial-state_part_in_r²SCAN_eV": 0.65, "final-state_part_in_r²SCAN_eV": -0.89}], "in_r²SCAN": {"bader_charge_without_and_with_the_hole_e": [-0.04, -1.12]}}, {"line": "C 1s", "atom": "C3", "which_is": "C bonded to O and 2 C", "atoms_like_it_with_itself": 4, "bond_lengths_ang": {"O": [1.28], "C": [1.4, 1.5]}, "binding_energy_eV": {"r²SCAN": 291.97, "HSE06": 292.24, "RPBE": 291.71, "PBEsol": 291.95}, "shifts": [{"from": "free CH4's C bonded to 4 H", "eV": {"r²SCAN": 1.13, "HSE06": 1.4, "RPBE": 0.87, "PBEsol": 1.11}, "initial-state_part_in_r²SCAN_eV": 2.9, "final-state_part_in_r²SCAN_eV": -1.77}], "in_r²SCAN": {"bader_charge_without_and_with_the_hole_e": [0.69, -0.38]}}, {"line": "O 1s", "atom": "O4", "which_is": "O bonded to C and Pt", "atoms_like_it_with_itself": 4, "bond_lengths_ang": {"C": [1.28], "Pt": [1.98]}, "binding_energy_eV": {"r²SCAN": 537.41, "HSE06": 537.37, "RPBE": 537.31, "PBEsol": 537.56}, "shifts": [{"from": "free H2O's O bonded to 2 H", "eV": {"r²SCAN": -2.49, "HSE06": -2.53, "RPBE": -2.59, "PBEsol": -2.34}, "initial-state_part_in_r²SCAN_eV": 0.43, "final-state_part_in_r²SCAN_eV": -2.92}], "in_r²SCAN": {"bader_charge_without_and_with_the_hole_e": [-1.09, -0.68]}}, {"line": "C 1s", "atom": "C5", "which_is": "C bonded to H and 2 C", "atoms_like_it_with_itself": 2, "bond_lengths_ang": {"H": [1.08], "C": [1.4, 1.4]}, "binding_energy_eV": {"r²SCAN": 289.57, "HSE06": 289.6, "RPBE": 289.44, "PBEsol": 289.65}, "shifts": [{"from": "free CH4's C bonded to 4 H", "eV": {"r²SCAN": -1.27, "HSE06": -1.24, "RPBE": -1.4, "PBEsol": -1.19}, "initial-state_part_in_r²SCAN_eV": 0.34, "final-state_part_in_r²SCAN_eV": -1.61}], "in_r²SCAN": {"bader_charge_without_and_with_the_hole_e": [0.05, -1.27]}}], "agreement_of_the_functionals": {"shifts_whose_sign_they_agree_on": 5, "shifts_whose_sign_they_disagree_on": 0, "their_mean_span": "0.26 eV, or 22% of the shifts' mean size"}, "structure": {"about": "In Å. The atoms with lines are numbered.", "atoms": ["Pt1 0.00 0.00 0.00", "C2 -3.63 1.24 1.79", "C3 -2.68 0.68 0.77", "O4 -1.46 0.69 1.15", "C5 -3.17 0.21 -0.45", "C 3.12 0.80 2.75", "C 2.42 0.34 1.50", "O 1.16 0.51 1.52", "C 3.17 -0.21 0.45", "C 2.68 -0.68 -0.77", "C 3.63 -1.25 -1.79", "O 1.46 -0.69 -1.15", "H 4.19 0.64 2.70", "H 2.91 1.85 2.91", "H 2.71 0.25 3.60", "H 4.23 -0.28 0.60", "H 4.66 -1.23 -1.44", "H 3.54 -0.68 -2.71", "H 3.34 -2.28 -2.01", "C -2.42 -0.34 -1.50", "C -3.12 -0.79 -2.75", "O -1.16 -0.51 -1.52", "H -3.54 0.67 2.71", "H -3.34 2.27 2.02", "H -4.66 1.23 1.44", "H -4.23 0.28 -0.60", "H -4.19 -0.63 -2.71", "H -2.92 -1.85 -2.91", "H -2.70 -0.26 -3.61"]}, "run_times": ["the ground state of a molecule in VASP, in PBEsol and then RPBE and then r²SCAN and then HSE06 (29 atoms): 671 s on 16 vCPUs (AMD EPYC).", "a core hole of a molecule in VASP, in PBEsol and then RPBE and then r²SCAN and then HSE06, 5 runs (29 atoms): 433 to 793 s each on 16 vCPUs (AMD EPYC, Intel Xeon)."]}